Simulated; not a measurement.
{"formula": "Zr2Pd3Au4", "space_group": "C2/m", "property": "optical response and colour of a metal", "method": {"name": "r²SCAN", "program": "dft", "known_error": "In our tests on 21 metals, its reflectance near 633 nm missed the measured one by 4 percentage points in the median, but by 19 to 28 in copper, TiN and AuAl₂, and in an earlier test by 38 in VN."}, "notes": ["The spectrum is that of independent particles, without local fields or spin–orbit coupling. The free electrons' damping isn't calculated, but taken as 0.1 eV. The transitions between bands are smeared by 0.1 eV, and their lifetimes, which would smooth peaks and dips, are left out.", "A reflectance is a flat surface's at normal incidence, and the colour is that of its mirror reflection in daylight. They and ε are means over polarisations. The film is free-standing and has that mean ε, and the sunlight is AM1.5G. The sphere is far smaller than the wavelength, and a value for a range is a mean over photon energy. The dip is the lowest clear local minimum from 390 to 750 nm, and its place is only rough.", "r²SCAN puts the filled d bands of Au too high, so any transitions from them begin too low, in a true metal by some tenths of an eV.", "The lowest plasmon is taken as the first energy at which ε₁ rises through zero with an ε₂ under 2, or under 5 if that zero is sharp. The strongest peak of energy loss can lie far higher. Over 8 eV ε₁ often grazes zero, so the plasmon can be many eV wide, and another zero could have counted. Its energy hasn't been tested against measurement."], "structure": {"cell": {"a": 9.379, "b": 4.015, "c": 8.781, "beta": 111.01}, "sites": [["Zr", "4i", 0.329, 0, 0.7686], ["Pd", "2a", 0, 0, 0], ["Pd", "4i", 0.3289, 0, 0.439], ["Au", "4i", 0.0044, 0, 0.3354], ["Au", "4i", 0.3354, 0, 0.1098]], "relaxed_in": "r²SCAN", "starting_structure": "a calculated one from the Alexandria database"}, "values": {"unscreened_plasma_energy_of_free_electrons_eV": 3.35, "least_unscreened_plasma_energy_over_polarisations_eV": 3.07, "polarisation_of_plasmon_and_onset": "in the direction in which the crystal conducts best", "lowest_plasmon_eV": 11.37, "interband_onset_eV": null, "reflectance_percent": {"450 nm": 51, "550 nm": 49, "633 nm": 50, "650 nm": 51}, "permittivity_at_633_nm": {"ε1": 8.1, "ε2": 21}, "dip_in_reflectance": {"wavelength_nm": 530, "reflectance_percent": 49}, "interband_ε2": {"0.5 eV": 49, "0.75 eV": 35, "1 eV": 24, "1.25 eV": 23, "1.5 eV": 21, "2 eV": 20, "3 eV": 19, "5 eV": 8.5}, "colour_CIELAB": {"L*": 76, "a*": 1, "b*": -1, "C*": 1}, "sunlight_absorbed_by_an_opaque_piece_percent": 47, "daylight_through_a_10_nm_film_percent": 22, "width_of_hyperbolic_range_eV": 0.0, "absorption_of_a_small_sphere_in_water_um2_per_um3": {"400 to 700 nm": 11, "700 to 1350 nm": 4.9}, "mean_interband_ε2_from_800_to_2500_nm": 29}, "ground_state": {"method": "r²SCAN", "program": "dft", "energy_above_hull_meV_per_atom": 10, "magnetic_order": "none"}, "notes_on_the_results": {"notes": ["The free electrons' plasma energy is 3.35 eV (3.8 along b, 3.2 at 32° from c and 3.1 at 53° from a). The plasmon is given for light polarised in the direction in which the crystal conducts best. That polarisation's ε₁ first rises through zero at 0.73 eV, but with an ε₂ of 38 that is too damped to count as a plasmon. The lowest zero that is sharp, or has little loss, is the plasmon at 11.37 eV.", "For light polarised in the direction in which the crystal conducts best, the ε₂ of the transitions between bands is already over 1 at 0.3 eV, the lowest energy that is looked at, so no onset is given. A clear window, in which it stays under 1 just above the plasmon, is looked for only where the plasmon lies under 5 eV.", "At 633 nm, depending on the polarisation, the reflectance runs from 48 to 53%, a contrast of 5 points.", "The absorption of a small sphere of it in water has no strong, clear peak between 0.5 and 5 eV, but rises to 63 μm² per μm³ by 5 eV. The sphere's plasmon needs ε₁ near −3.5 and a small ε₂.", "From 0.35 eV to 1.06 eV, ε₁ is negative for one polarisation and positive for another, and that is the widest of several such stretches. But to count as hyperbolic it has to be larger in size than ε₂ in both, and no such range is 0.05 eV wide. Within that stretch it comes nearest at 0.87 eV, where ε is −8.0 + 33i along c and 7.0 + 28i perpendicular to the bc plane."]}, "run_times": {"this_property": ["r²SCAN single point with independent-particle optics (9 atoms, 480 k-points, 240-point k-mesh for the optics, 149 bands, k·p interpolation between the k-points): 55 s on 16 vCPUs (AMD EPYC)."]}}